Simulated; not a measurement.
{"formula": "NbPtBe", "space_group": "Pnma", "property": "barrier to an atom's migration", "of": {"atom": "Pt", "mechanism": "vacancy", "path": "the easiest"}, "method": {"name": "a search for hops in the learned potential PET-MAD, which gave no path to be calculated in r²SCAN", "program": "UPET 0.3.1 and ASE 3.30", "known_error": "For vacancies in eight pure metals in our tests, plain r²SCAN missed measured barriers by 0.12 eV on average."}, "notes": ["Within one search, any second potential only recalculates the energies, with no atom moved, and its figures aren't given here.", "The values leave out spin–orbit coupling."], "structure": {"cell": {"a": 6.385, "b": 3.55, "c": 7.197}, "sites": [["Nb", "4c", 0.0205, 0.25, 0.1681], ["Pt", "4c", 0.1508, 0.25, 0.5685], ["Be", "4c", 0.2758, 0.25, 0.8736]], "relaxed_in": "r²SCAN", "starting_structure": "a calculated one from the Open Quantum Materials Database"}, "values": {"barrier_eV": null}, "ground_state": {"method": "r²SCAN", "program": "dft", "energy_above_hull_meV_per_atom": 0, "magnetic_order": "none"}, "notes_on_the_results": {"notes": ["No barrier is given, since in the learned potential PET-MAD an atom of Be leaves its own site and fills the vacancy, which is then no longer one of Pt.", "The search ran in the learned potential PET-MAD, in a supercell of 48 atoms that repeats every 9.5 Å, with the crystal's lattice held. The vacancy and its saddles were then relaxed again in a cell of 288 atoms (16.3 Å), whose energies are given.", "The vacancy is on a single site (1 atom of Be has moved 2.2 Å).", "Energies are counted from the vacancy's lowest form. The lowest hops are one of 2.80 Å, with its saddle at 2.21 eV; one of 3.55 Å along b, at 4.83 eV; one of 4.12 Å in the ac plane, at 5.03 eV. Of 7 candidate hops, 3 were followed to a saddle.", "As the potential relaxes them, without DFT, the hops that it followed to a saddle cross the crystal along b at 2.21 eV, which fails a check and may be far off. That figure doesn't count as a value. Halfway along, and roughly relaxed by the potential in the smaller cell, one hop whose saddle wasn't reached lies at 1.36 eV. The search broke down there, so that is no result. Every barrier, place, length and energy here, but the perfect crystal's, comes from structures that the learned potential relaxed and DFT didn't."]}, "run_times": {"this_property": ["The learned potential PET-MAD, relaxations and nudged elastic bands for a vacancy's hops (47 atoms, at least 3 paths, minima and saddles relaxed again with 287 atoms): 15 min on 16 vCPUs (AMD EPYC)."]}}